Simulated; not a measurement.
{"formula": "InO(OH)", "space_group": "Pmn2_1", "property": "Seebeck coefficient against doping and temperature", "of": {"carriers": "holes"}, "method": {"name": "Boltzmann equation at a constant relaxation time, on HSE06's bands with spin–orbit coupling, as our own script fitted them to its levels and r²SCAN's", "program": "The DFT code and BoltzTraP2 26.3.1", "known_error": "In our only tests with gaps over 1 eV in r²SCAN, on three oxides and TiCoSb, whose gaps reach 2.2 eV, it fell short of all 14 measured coefficients, typically by a third."}, "notes": ["BoltzTraP2 interpolated the bands from 294 k-points that symmetry leaves distinct, and misses further points near the edges by about 1 meV.", "Each mass is that of one parabolic band with as many holes and the same conductivity or Seebeck coefficient.", "The values without an axis are for grains of all orientations side by side.", "While one sign of carrier conducts, the coefficient depends on how the relaxation time changes with energy, and not on its length. The second set of values has scattering in proportion to the density of states, which in doped crystals missed measurements by more, nearly always falling short, and sometimes had the wrong sign.", "Doping only moves the Fermi level in the static crystal's bands, which is crude at 10²¹ per cm³. Phonon drag and polarons are left out, and whether the crystal can be so doped or so heated isn't calculated.", "The remaining notes are on the crystal's structure and ground state.", "The gap in r²SCAN is typically 20 to 30% too narrow, by our tests."], "caution": "Some of these results are doubtful; see the notes after them.", "values": {"net_doping_per_cm3": [1e+18, 1e+19, 1e+20, 1e+21], "seebeck_coefficient_microvolt_per_K": {"300 K": [687, 489, 299, 155], "600 K": [840, 642, 445, 262], "900 K": [902, 704, 506, 312]}, "seebeck_coefficient_with_scattering_by_density_of_states_microvolt_per_K": {"300 K": [585, 388, 198, 56], "600 K": [719, 521, 325, 148], "900 K": [803, 605, 408, 220]}, "seebeck_coefficient_by_axis_microvolt_per_K": {"a": {"300 K": [736, 538, 345, 184], "600 K": [860, 662, 465, 273], "900 K": [905, 707, 508, 312]}, "b": {"300 K": [738, 541, 347, 185], "600 K": [886, 688, 491, 301], "900 K": [942, 744, 546, 349]}, "c": {"300 K": [657, 459, 269, 126], "600 K": [806, 608, 412, 232], "900 K": [876, 678, 480, 288]}}, "conductivity_over_relaxation_time_1e18_per_ohm_m_s": {"300 K": [0.011, 0.11, 1.0, 8.4], "600 K": [0.0078, 0.078, 0.77, 7.3], "900 K": [0.0064, 0.064, 0.63, 6.2]}, "conductivity_over_relaxation_time_by_axis_1e18_per_ohm_m_s": {"a": {"300 K": [0.0074, 0.074, 0.75, 7.8], "600 K": [0.0074, 0.074, 0.74, 7.3], "900 K": [0.0063, 0.063, 0.63, 6.2]}, "b": {"300 K": [0.0045, 0.045, 0.46, 4.8], "600 K": [0.0049, 0.049, 0.49, 4.9], "900 K": [0.0049, 0.049, 0.49, 4.9]}, "c": {"300 K": [0.02, 0.2, 1.9, 13], "600 K": [0.011, 0.11, 1.1, 9.7], "900 K": [0.0079, 0.079, 0.78, 7.4]}}, "fermi_level_below_the_valence_band_top_eV": {"300 K": [-0.14, -0.08, -0.02, 0.06], "600 K": [-0.36, -0.24, -0.12, 0.01], "900 K": [-0.61, -0.43, -0.25, -0.06]}, "conductivity_mass_in_electron_masses": {"300 K": [2.6, 2.7, 2.8, 3.3], "600 K": [3.6, 3.6, 3.7, 3.9], "900 K": [4.4, 4.4, 4.4, 4.6]}, "seebeck_mass_in_electron_masses": {"300 K": [4.5, 4.5, 4.7, 6.4], "600 K": [7.3, 7.3, 7.4, 8.0], "900 K": [7.9, 7.9, 7.9, 8.0]}, "highest_power_factor_over_relaxation_time_1e10_W_per_m_K2_s": {"300 K": 20, "600 K": 50, "900 K": 60}, "doping_at_that_power_factor_per_cm3": {"300 K": 1e+21, "600 K": 1e+21, "900 K": 1e+21}, "seebeck_coefficient_at_that_power_factor_microvolt_per_K": {"300 K": 155, "600 K": 262, "900 K": 312}, "gap_of_these_bands_eV": 3.53}, "structure": {"cell": {"a": 3.294, "b": 4.604, "c": 5.294}, "sites": [["In", "2a", 0, 0.2261, 0], ["O", "2a", 0, 0.0217, 0.3614], ["O", "2a", 0, 0.4842, 0.6377], ["H", "2a", 0, 0.3065, 0.5227]], "relaxed_in": "r²SCAN", "starting_structure": "a measured one from the Crystallography Open Database"}, "ground_state": {"method": "r²SCAN", "program": "dft", "energy_above_hull_meV_per_atom": 0, "magnetic_order": "none"}, "notes_on_the_results": {"notes": ["The bands are r²SCAN's, corrected by a fit to HSE06's own levels at 71 k-points. Near the edges the fit misses a point that is left out of it by about 4 meV, on average.", "The bands have a gap of 3.53 eV, against a gap of 2.55 eV in r²SCAN with spin–orbit coupling.", "Within 0.3 eV of their top, the valence bands have maxima at Γ (one valley), at Γ (one valley, 0.09 eV lower), at the zone-boundary point k = (0, 0, 0.5) (one valley, 0.14 eV lower), at Γ (one valley, 0.17 eV lower) and further off at other points. Here k is in the reciprocal axes of the conventional cell. Valleys with a barrier of under 15 meV between them count as one.", "The highest power factor is sought among the dopings of 10¹⁷ to 10²¹ per cm³ that give the coefficient the carriers' own sign, and leave the Fermi level within 0.5 eV of the gap. At 300, 600 and 900 K it is still rising at one of those limits."]}, "run_times": {"this_property": ["r²SCAN+SOC single point with band energies, 3 runs (8 atoms, 120 k-points): from 7 s (bands at 96 k-points) to 9 s (bands at 171 k-points) on 16 vCPUs, summing to 23 s.", "r²SCAN+SOC single point with band energies, 2 runs (8 atoms, 120 k-points): 14 s (bands at 25 k-points) and 16 s (bands at 23 k-points) on 4 vCPUs (Intel Xeon).", "Gaussian-process model of a hybrid's correction to the bands, 3 runs: 4 to 6 s each on 4 vCPUs (Intel Xeon), summing to 14 s.", "HSE06+SOC single point with band energies, 2 runs (8 atoms, 64 k-points, light settings): 25 s (bands at 20 k-points) and 47 s (bands at 28 k-points) on 16 vCPUs.", "BoltzTraP2, band interpolation and Boltzmann transport (8 atoms, 12 bands, 294 irreducible k-points): 10 s on 4 vCPUs (Intel Xeon).", "BoltzTraP2, band interpolation and search for valleys (8 atoms, 12 bands, 294 irreducible k-points): 5 s on 4 vCPUs (Intel Xeon).", "Together these used 29 vCPU-minutes."]}}